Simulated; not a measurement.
{"formula": "KMn2InCl8", "space_group": "C2/m", "property": "magnetic ground state among collinear orders", "method": {"name": "r²SCAN+U+rVV10 (U = 1.7 eV on Mn)", "program": "dft", "known_error": "On oxides and halides with a U in our tests, it told rightly whether a magnet has a net moment or is an antiferromagnet in 158 of 184, missed measured ordered moments by 0.3 μB on average, and gave an order to 10 of 11 that really have none. Its competing phases and elements may have used any of our builds. Put on one zero, their energies agreed within 0.13 meV per atom in nine of ten, but about one magnetic run in fifty ended in another state."}, "notes": ["The moments are spins alone, and a site's is that within a sphere whose radius is about 0.4 of its atom's shortest bond.", "A label such as Cl2 counts that element's sites, in the structure's order.", "In our tests on five chlorides and bromides, the gap in r²SCAN with a U was up to 1.5 eV too narrow."], "caution": "Some of these results are doubtful; see the notes after them.", "structure": {"cell": {"a": 9.421, "b": 7.968, "c": 8.599, "beta": 102.66}, "sites": [["K", "2a", 0, 0, 0], ["Mn", "4i", 0.4483, 0, 0.773], ["In", "2c", 0, 0, 0.5], ["Cl", "4i", 0.2682, 0, 0.514], ["Cl", "4i", 0.3249, 0, 0.9896], ["Cl", "8j", 0.0391, 0.2207, 0.7189]], "relaxed_in": "r²SCAN+U+rVV10 (U = 1.7 eV on Mn)", "starting_structure": "a calculated one from the Alexandria database"}, "values": {"magnetic_order": "antiferromagnetic", "kind_of_order_is_decided_in_this_method": true, "net_moment_μB_per_formula_unit": 0.0, "site_moments_μB": {"Mn": [4.4, -4.4], "Cl2": [0.05, -0.05]}, "list_of_orders": [{"order": "the ground state's order (spins opposed in none of the Mn–Mn pairs at 3.81 Å, all at 5.00 Å and half at 6.17 Å)", "energy_meV_per_magnetic_atom": -1.5}, {"order": "spins opposed in none of the Mn–Mn pairs at 3.81 Å, none at 5.00 Å and half at 6.17 Å", "energy_meV_per_magnetic_atom": -1.4}, {"order": "spins opposed in none of the Mn–Mn pairs at 3.81 Å, none at 5.00 Å and all at 6.17 Å", "energy_meV_per_magnetic_atom": -1.3}, {"order": "spins opposed in none of the Mn–Mn pairs at 3.81 Å, all at 5.00 Å and none at 6.17 Å", "energy_meV_per_magnetic_atom": -0.9}, {"order": "parallel spins", "energy_meV_per_magnetic_atom": 0}, {"order": "spins opposed in all of the Mn–Mn pairs at 3.81 Å, all at 5.00 Å and half at 6.17 Å", "energy_meV_per_magnetic_atom": 0.1}]}, "ground_state": {"method": "r²SCAN+U+rVV10", "program": "dft", "energy_above_hull_meV_per_atom": 77}, "notes_on_the_results": {"notes": ["By their coarse meshes of k-points, the list's energies can be several meV off.", "Spins are parallel out to 3.81 Å, and opposed in all of the Mn–Mn pairs at 5.00 Å and in half at 6.17 Å. The spins form (111) layers 2.0 to 2.6 Å apart, two up and two down.", "This is the lowest state found from 12 collinear starts. The list's distances and energies, per Mn, are from rougher runs with fewer k-points, on the structure relaxed from parallel spins. With the full k-points, and relaxed only where that promised a gain, this state lies 1.5 meV per Mn below parallel spins. Relaxing this order promised next to no gain, so its structure is the one to which the parallel start relaxed. The list leaves out further states, from −0.3 up."]}}